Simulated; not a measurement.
{"material": "amorphous Al₂O₃ on Ge", "family": "amorphous oxides melted in DFT on cubic channels", "design": {"channel": "Ge", "host": "Al", "guest": null, "share": 0.1, "nitrogen": 0}, "what": "one periodic stack of amorphous Al₂O₃ and Ge(001), with two interfaces", "formula": "Al60Ge88O106", "method": "A stack is periodic, with two abrupt interfaces on Ge(001), and has no native oxide, interlayer, hydrogen or fixed charge. The insulator has just enough extra anions to take the electrons of the faces' cut bonds. The insulator was first melted and quenched between the faces by the learned potential PET-MAD. It was melted again by Langevin dynamics in r²SCAN (420 eV, Γ point, steps of 3 fs, every mass set to 25 u), for 3.6 ps at 4500 K, and cooled over 8.1 ps. The channel was held as the potential had left it, and its outer three planes were freed below 1100 K. Then r²SCAN relaxed it for up to about eight steps at one k-point, with the channel's inner planes held, and lined up the two sides by the potentials at their atoms. The insulator's edges are medians over 6 cells of the glass alone, which PET-MAD quenched and r²SCAN relaxed. They are from PBE0 with 1/ε∞ of exact exchange, in one snapshot of PET-MAD's zero-point and 300 K vibrations. The channel's edges are HSE06's at r²SCAN's lattice, with the valence edge raised as spin–orbit coupling raises r²SCAN's. The code is our DFT code, but for the channel's lattice and spin–orbit shift and the glass's ε∞, which are VASP's.", "check_against_measurements": {"summary": "This method failed its check, on eight pairs whose measured values were already known, all by internal photoemission in one group. The insulator's conduction edge over the channel's valence edge was 0.46 eV off about its mean miss (root mean square), where 0.35 was asked. The same stacks gave about 0.6 without the DFT melt, and one value for every pair would give 0.22. The edge lay 0.4 eV too low on silicon, on average, with ZrO₂'s 0.9 eV too low, and 0.4 eV too high on Ge and GaAs. Barriers for holes weren't scored. The channel's gap, which the barrier for electrons subtracts, is unchecked, as are the density, the permittivity and the bonds.", "properties": {}}, "caveats": ["The channel's faces keep much of the shape that the potential gave them. In trials, about three quarters of silicon's bonds to the insulator outlasted the DFT melt, and a third of Ge's and GaAs's. A silica-rich glass may melt only in part, as half or more of a silica layer's bonds outlasted it too.", "A stack has a gap if r²SCAN gives it over 0.3 eV at its one k-point. The others are averaged in, and the mean is unsound if they are the majority.", "By our own rule, a cell is partly crystallised if its cations' strongest Bragg peak is over half a perfect crystal's. Glassy ones have 0.15 to 0.4 of it, and some lie between.", "The hybrid's gaps of these glasses can miss those of real films by about 2 eV either way. Silica's is 9.9 eV against a measured 8.9 (Afanas'ev and Stesmans, 2000)."], "against_photoemission": "In this design's mean, the insulator's conduction edge over the channel's valence edge is 0.40 eV above one group's measured value, and the barrier for holes is 0.80 eV above what follows from that group's gap of the insulator. Without the DFT melt, the insulator's conduction edge over the channel's valence edge is 0.47 eV above one group's measured value, and the barrier for holes is 0.73 eV above what follows from that group's gap of the insulator.", "this_stack": {"electron_barrier_ev": 2.486, "hole_barrier_ev": 4.146, "r2scan_gap_at_one_k_point_ev": 0.666}, "mean_of_all_stacks": {"electron_barrier_ev": 2.633, "hole_barrier_ev": 3.999, "percent_with_a_gap": 80.0}, "partly_crystallised": false, "strongest_bragg_peak_of_the_cations": 0.156, "mean_atom_of_the_channel_faces": {"bonds_to_insulator_anions": 2.125, "bonds_to_insulator_cations": 0.125, "bonds_along_the_face": 0.0, "share_with_under_four_bonds": 0.0}, "largest_force_left_ev_angstrom": 0.119, "without_the_dft_melt": {"electron_barrier_ev": 2.561, "hole_barrier_ev": 4.071}, "share_of_face_bonds_that_outlasted_the_dft_melt": 0.37, "share_of_insulator_bonds_that_outlasted_it": 0.13, "oxygen_oxygen_bonds": 0, "structure_from_learned_potential": {"lattice_angstrom": [[11.361, 0.0, 0.0], [0.0, 11.361, 0.0], [0.0, 0.0, 31.322]], "sites_fractional": [["Ge", 0.995, 0.9985, 0.4447], ["Ge", 0.2729, 0.2419, 0.4514], ["Ge", 0.9791, 0.4691, 0.4574], ["Ge", 0.2775, 0.7643, 0.4744], ["Ge", 0.4812, 0.9756, 0.4487], ["Ge", 0.7515, 0.2821, 0.4554], ["Ge", 0.523, 0.5166, 0.4638], ["Ge", 0.7341, 0.7349, 0.4623], ["Ge", 0.1311, 0.372, 0.4114], ["Ge", 0.3619, 0.1053, 0.4023], ["Ge", 0.1318, 0.8567, 0.4117], ["Ge", 0.376, 0.6286, 0.4168], ["Ge", 0.6158, 0.385, 0.4083], ["Ge", 0.8672, 0.1389, 0.4095], ["Ge", 0.6358, 0.8697, 0.4102], ["Ge", 0.8746, 0.6221, 0.4138], ["Ge", 0.0033, 0.2526, 0.3638], ["Ge", 0.2354, 0.9849, 0.3601], ["Ge", 0.9956, 0.7461, 0.365], ["Ge", 0.2516, 0.5048, 0.3666], ["Ge", 0.4967, 0.2456, 0.3642], ["Ge", 0.7514, 0.003, 0.364], ["Ge", 0.4995, 0.7488, 0.3658], ["Ge", 0.7492, 0.5033, 0.3643], ["Ge", 0.125, 0.125, 0.3174], ["Ge", 0.375, 0.375, 0.3174], ["Ge", 0.125, 0.625, 0.3174], ["Ge", 0.375, 0.875, 0.3174], ["Ge", 0.625, 0.125, 0.3174], ["Ge", 0.875, 0.375, 0.3174], ["Ge", 0.625, 0.625, 0.3174], ["Ge", 0.875, 0.875, 0.3174], ["Ge", 0.0, 0.0, 0.272], ["Ge", 0.25, 0.25, 0.272], ["Ge", 0.0, 0.5, 0.272], ["Ge", 0.25, 0.75, 0.272], ["Ge", 0.5, 0.0, 0.272], ["Ge", 0.75, 0.25, 0.272], ["Ge", 0.5, 0.5, 0.272], ["Ge", 0.75, 0.75, 0.272], ["Ge", 0.125, 0.375, 0.2267], ["Ge", 0.375, 0.125, 0.2267], ["Ge", 0.125, 0.875, 0.2267], ["Ge", 0.375, 0.625, 0.2267], ["Ge", 0.625, 0.375, 0.2267], ["Ge", 0.875, 0.125, 0.2267], ["Ge", 0.625, 0.875, 0.2267], ["Ge", 0.875, 0.625, 0.2267], ["Ge", 0.0, 0.25, 0.1814], ["Ge", 0.25, 0.0, 0.1814], ["Ge", 0.0, 0.75, 0.1814], ["Ge", 0.25, 0.5, 0.1814], ["Ge", 0.5, 0.25, 0.1814], ["Ge", 0.75, 0.0, 0.1814], ["Ge", 0.5, 0.75, 0.1814], ["Ge", 0.75, 0.5, 0.1814], ["Ge", 0.125, 0.125, 0.136], ["Ge", 0.375, 0.375, 0.136], ["Ge", 0.125, 0.625, 0.136], ["Ge", 0.375, 0.875, 0.136], ["Ge", 0.625, 0.125, 0.136], ["Ge", 0.875, 0.375, 0.136], ["Ge", 0.625, 0.625, 0.136], ["Ge", 0.875, 0.875, 0.136], ["Ge", 0.0076, 0.0007, 0.0881], ["Ge", 0.2451, 0.2542, 0.0911], ["Ge", 0.9949, 0.5105, 0.088], ["Ge", 0.2466, 0.7574, 0.0888], ["Ge", 0.4979, 0.0033, 0.0908], ["Ge", 0.7479, 0.2551, 0.0908], ["Ge", 0.5031, 0.5012, 0.0938], ["Ge", 0.7513, 0.7501, 0.089], ["Ge", 0.1282, 0.3866, 0.0458], ["Ge", 0.3867, 0.1446, 0.0487], ["Ge", 0.1478, 0.8976, 0.0382], ["Ge", 0.3834, 0.6296, 0.0514], ["Ge", 0.6405, 0.4003, 0.0481], ["Ge", 0.8797, 0.136, 0.0464], ["Ge", 0.6181, 0.8745, 0.0461], ["Ge", 0.8767, 0.64, 0.0376], ["Ge", 0.9816, 0.2851, 0.0021], ["Ge", 0.2827, 0.0461, 0.9922], ["Ge", 0.9976, 0.7953, 0.9945], ["Ge", 0.2795, 0.4947, 0.0059], ["Ge", 0.4957, 0.2912, 0.0079], ["Ge", 0.757, 0.9961, 0.0071], ["Ge", 0.5007, 0.7415, 0.9999], ["Ge", 0.7385, 0.522, 0.9887], ["Al", 0.0019, 0.5462, 0.6128], ["O", 0.0589, 0.9672, 0.5738], ["Al", 0.3894, 0.8967, 0.9115], ["O", 0.6598, 0.9825, 0.7348], ["O", 0.0391, 0.5464, 0.6693], ["O", 0.2949, 0.6603, 0.6618], ["O", 0.4027, 0.2344, 0.5485], ["O", 0.3185, 0.976, 0.8609], ["Al", 0.5884, 0.8719, 0.6296], ["Al", 0.5106, 0.217, 0.5066], ["Al", 0.8434, 0.7448, 0.6472], ["Al", 0.3994, 0.4997, 0.6438], ["Al", 0.6578, 0.5175, 0.6834], ["Al", 0.015, 0.8201, 0.8916], ["Al", 0.1791, 0.5561, 0.6957], ["O", 0.3707, 0.1391, 0.6314], ["O", 0.7931, 0.6525, 0.8208], ["Al", 0.936, 0.9209, 0.7095], ["Al", 0.3443, 0.9852, 0.6228], ["Al", 0.6734, 0.8343, 0.718], ["O", 0.6654, 0.741, 0.7625], ["O", 0.9518, 0.988, 0.4963], ["Al", 0.0183, 0.2589, 0.5985], ["O", 0.951, 0.6806, 0.8797], ["O", 0.381, 0.5857, 0.5931], ["O", 0.9844, 0.8571, 0.6586], ["O", 0.1331, 0.1375, 0.8795], ["O", 0.0431, 0.1921, 0.65], ["Al", 0.2564, 0.8388, 0.84], ["O", 0.7683, 0.1828, 0.7799], ["O", 0.5361, 0.3776, 0.8783], ["O", 0.9972, 0.0461, 0.8088], ["Al", 0.7172, 0.1028, 0.602], ["Al", 0.4382, 0.7229, 0.6813], ["O", 0.2497, 0.3414, 0.9136], ["Al", 0.3689, 0.3769, 0.8828], ["O", 0.5572, 0.3076, 0.7982], ["O", 0.2193, 0.1347, 0.7908], ["O", 0.8105, 0.8286, 0.6961], ["O", 0.2, 0.0045, 0.6432], ["O", 0.5965, 0.1747, 0.5822], ["Al", 0.2918, 0.6463, 0.9223], ["O", 0.7505, 0.4281, 0.8243], ["Al", 0.1898, 0.9052, 0.5515], ["O", 0.0606, 0.7951, 0.944], ["Al", 0.5751, 0.9258, 0.8425], ["Al", 0.0382, 0.4452, 0.7758], ["Al", 0.8912, 0.4074, 0.9322], ["Al", 0.4591, 0.9407, 0.5348], ["Al", 0.2536, 0.6678, 0.6063], ["O", 0.0735, 0.9778, 0.7325], ["O", 0.7019, 0.02, 0.9519], ["O", 0.5341, 0.5492, 0.8018], ["Al", 0.2506, 0.2667, 0.5438], ["Al", 0.2432, 0.5612, 0.8322], ["Al", 0.7921, 0.6551, 0.8888], ["O", 0.0952, 0.8545, 0.8458], ["O", 0.8649, 0.3743, 0.4764], ["Al", 0.153, 0.2321, 0.9253], ["O", 0.6262, 0.4343, 0.9538], ["Al", 0.7927, 0.7925, 0.7958], ["Al", 0.807, 0.9212, 0.9263], ["Al", 0.5265, 0.2017, 0.8413], ["O", 0.5714, 0.8955, 0.569], ["O", 0.4263, 0.8649, 0.6402], ["O", 0.942, 0.3981, 0.6071], ["O", 0.8921, 0.1878, 0.8528], ["O", 0.1988, 0.1969, 0.4982], ["O", 0.4082, 0.5426, 0.9111], ["O", 0.6608, 0.2392, 0.4972], ["Al", 0.1436, 0.118, 0.7432], ["Al", 0.7812, 0.5319, 0.7818], ["Al", 0.204, 0.1653, 0.6453], ["O", 0.008, 0.201, 0.7416], ["Al", 0.061, 0.9124, 0.7875], ["O", 0.6779, 0.4219, 0.6419], ["Al", 0.7269, 0.8595, 0.5603], ["O", 0.3963, 0.0194, 0.9505], ["Al", 0.5186, 0.7042, 0.7846], ["Al", 0.9394, 0.0429, 0.5478], ["Al", 0.4661, 0.2304, 0.6008], ["O", 0.7256, 0.7997, 0.6126], ["O", 0.7935, 0.6016, 0.6809], ["O", 0.4197, 0.2828, 0.4661], ["O", 0.1712, 0.6627, 0.7344], ["O", 0.2275, 0.1977, 0.7021], ["O", 0.9177, 0.5278, 0.7539], ["O", 0.5049, 0.4667, 0.5164], ["O", 0.8258, 0.5572, 0.9386], ["O", 0.5364, 0.9438, 0.8966], ["O", 0.2729, 0.4409, 0.6703], ["O", 0.8619, 0.3877, 0.9888], ["Al", 0.5535, 0.5565, 0.9288], ["O", 0.2191, 0.8757, 0.7836], ["Al", 0.9098, 0.5074, 0.6981], ["O", 0.7978, 0.0, 0.5687], ["O", 0.6456, 0.5891, 0.8844], ["O", 0.6506, 0.0137, 0.6448], ["O", 0.7576, 0.7972, 0.9037], ["O", 0.8675, 0.8988, 0.9807], ["O", 0.1431, 0.4263, 0.7358], ["O", 0.0123, 0.2897, 0.9451], ["Al", 0.2637, 0.1165, 0.8432], ["O", 0.5082, 0.5712, 0.676], ["O", 0.4423, 0.3831, 0.6083], ["O", 0.7799, 0.3318, 0.9034], ["O", 0.9216, 0.8455, 0.7696], ["O", 0.4168, 0.7775, 0.9546], ["Al", 0.4086, 0.4629, 0.5585], ["O", 0.9158, 0.6661, 0.6078], ["O", 0.8813, 0.3542, 0.6884], ["O", 0.1922, 0.8063, 0.5969], ["O", 0.8043, 0.1958, 0.6343], ["O", 0.9616, 0.4383, 0.8826], ["O", 0.5588, 0.0664, 0.8149], ["O", 0.5037, 0.0561, 0.4995], ["O", 0.5574, 0.2137, 0.9621], ["O", 0.6245, 0.6316, 0.4757], ["O", 0.3879, 0.3903, 0.9872], ["Al", 0.6337, 0.3039, 0.9192], ["O", 0.9344, 0.9614, 0.8966], ["Al", 0.4448, 0.4182, 0.7885], ["O", 0.2657, 0.4221, 0.5377], ["O", 0.1876, 0.5845, 0.8846], ["O", 0.3785, 0.2202, 0.8567], ["Al", 0.1707, 0.5444, 0.5315], ["Al", 0.6672, 0.2972, 0.7545], ["Al", 0.2646, 0.3446, 0.7156], ["O", 0.7619, 0.8007, 0.5115], ["O", 0.3395, 0.4415, 0.8304], ["O", 0.3009, 0.6904, 0.8131], ["O", 0.606, 0.1687, 0.889], ["O", 0.7255, 0.9222, 0.8189], ["O", 0.178, 0.1394, 0.97], ["Al", 0.9353, 0.2016, 0.6905], ["Al", 0.8068, 0.3495, 0.6363], ["O", 0.9522, 0.1887, 0.5575], ["O", 0.4197, 0.8569, 0.4867], ["O", 0.8596, 0.0639, 0.7004], ["O", 0.3314, 0.9697, 0.5651], ["O", 0.1782, 0.2454, 0.5932], ["Al", 0.8647, 0.3406, 0.8525], ["O", 0.1396, 0.5709, 0.5872], ["O", 0.0965, 0.5335, 0.8162], ["Al", 0.6895, 0.0471, 0.7848], ["O", 0.4178, 0.7322, 0.7394], ["Al", 0.2701, 0.7451, 0.7606], ["O", 0.0429, 0.5221, 0.5042], ["Al", 0.9932, 0.0775, 0.8641], ["Al", 0.9286, 0.1861, 0.7919], ["Al", 0.5552, 0.0724, 0.9307], ["O", 0.2939, 0.7826, 0.8931], ["Al", 0.7036, 0.0849, 0.6919], ["O", 0.5008, 0.8071, 0.8238], ["Al", 0.6157, 0.4829, 0.8456], ["O", 0.5828, 0.7852, 0.6788], ["O", 0.956, 0.3397, 0.8034], ["Al", 0.042, 0.5609, 0.8686], ["O", 0.1876, 0.874, 0.4987], ["O", 0.6049, 0.642, 0.9741], ["Al", 0.0915, 0.9042, 0.6251], ["O", 0.2646, 0.6602, 0.5169], ["O", 0.6425, 0.2149, 0.7098], ["O", 0.6896, 0.4552, 0.7403], ["O", 0.2242, 0.5963, 0.9696], ["O", 0.3907, 0.3835, 0.7409]]}, "structure_after_r2scan_melt": {"lattice_angstrom": [[11.361, 0.0, 0.0], [0.0, 11.361, 0.0], [0.0, 0.0, 31.322]], "sites_fractional": [["Ge", 0.0268, 0.0257, 0.4501], ["Ge", 0.248, 0.2228, 0.4411], ["Ge", 0.993, 0.4729, 0.4452], ["Ge", 0.1864, 0.687, 0.4911], ["Ge", 0.4999, 0.9833, 0.4607], ["Ge", 0.7633, 0.2779, 0.453], ["Ge", 0.4976, 0.5371, 0.4569], ["Ge", 0.7419, 0.7128, 0.4592], ["Ge", 0.1337, 0.3709, 0.4018], ["Ge", 0.3808, 0.0919, 0.4051], ["Ge", 0.1406, 0.8603, 0.4113], ["Ge", 0.3624, 0.6513, 0.4093], ["Ge", 0.6051, 0.3783, 0.4124], ["Ge", 0.8724, 0.129, 0.4081], ["Ge", 0.6358, 0.8695, 0.4159], ["Ge", 0.8758, 0.6221, 0.4071], ["Ge", 0.9999, 0.2505, 0.3615], ["Ge", 0.2418, 0.9874, 0.3609], ["Ge", 0.999, 0.7523, 0.3639], ["Ge", 0.2584, 0.5079, 0.3634], ["Ge", 0.4945, 0.2436, 0.3645], ["Ge", 0.7494, 0.9962, 0.3644], ["Ge", 0.5049, 0.7543, 0.3649], ["Ge", 0.7444, 0.4948, 0.3644], ["Ge", 0.125, 0.125, 0.3174], ["Ge", 0.375, 0.375, 0.3174], ["Ge", 0.125, 0.625, 0.3174], ["Ge", 0.375, 0.875, 0.3174], ["Ge", 0.625, 0.125, 0.3174], ["Ge", 0.875, 0.375, 0.3174], ["Ge", 0.625, 0.625, 0.3174], ["Ge", 0.875, 0.875, 0.3174], ["Ge", 0.0, 0.0, 0.272], ["Ge", 0.25, 0.25, 0.272], ["Ge", 0.0, 0.5, 0.272], ["Ge", 0.25, 0.75, 0.272], ["Ge", 0.5, 0.0, 0.272], ["Ge", 0.75, 0.25, 0.272], ["Ge", 0.5, 0.5, 0.272], ["Ge", 0.75, 0.75, 0.272], ["Ge", 0.125, 0.375, 0.2267], ["Ge", 0.375, 0.125, 0.2267], ["Ge", 0.125, 0.875, 0.2267], ["Ge", 0.375, 0.625, 0.2267], ["Ge", 0.625, 0.375, 0.2267], ["Ge", 0.875, 0.125, 0.2267], ["Ge", 0.625, 0.875, 0.2267], ["Ge", 0.875, 0.625, 0.2267], ["Ge", 0.0, 0.25, 0.1814], ["Ge", 0.25, 0.0, 0.1814], ["Ge", 0.0, 0.75, 0.1814], ["Ge", 0.25, 0.5, 0.1814], ["Ge", 0.5, 0.25, 0.1814], ["Ge", 0.75, 0.0, 0.1814], ["Ge", 0.5, 0.75, 0.1814], ["Ge", 0.75, 0.5, 0.1814], ["Ge", 0.125, 0.125, 0.136], ["Ge", 0.375, 0.375, 0.136], ["Ge", 0.125, 0.625, 0.136], ["Ge", 0.375, 0.875, 0.136], ["Ge", 0.625, 0.125, 0.136], ["Ge", 0.875, 0.375, 0.136], ["Ge", 0.625, 0.625, 0.136], ["Ge", 0.875, 0.875, 0.136], ["Ge", 0.0091, 0.9956, 0.0862], ["Ge", 0.2444, 0.2518, 0.0891], ["Ge", 0.001, 0.5065, 0.0873], ["Ge", 0.2448, 0.7496, 0.09], ["Ge", 0.498, 0.999, 0.0919], ["Ge", 0.7587, 0.2413, 0.0909], ["Ge", 0.4973, 0.5006, 0.0944], ["Ge", 0.7506, 0.7501, 0.0898], ["Ge", 0.1202, 0.3759, 0.0384], ["Ge", 0.3765, 0.125, 0.0468], ["Ge", 0.1423, 0.8759, 0.0364], ["Ge", 0.3626, 0.6076, 0.0499], ["Ge", 0.6275, 0.3776, 0.0559], ["Ge", 0.8677, 0.1106, 0.0395], ["Ge", 0.6138, 0.8717, 0.0466], ["Ge", 0.874, 0.6335, 0.0378], ["Ge", 0.9641, 0.2686, 0.996], ["Ge", 0.2847, 0.0103, 0.99], ["Ge", 0.9716, 0.7917, 0.9937], ["Ge", 0.2899, 0.4657, 0.9959], ["Ge", 0.502, 0.263, 0.0103], ["Ge", 0.7329, 0.9764, 0.9945], ["Ge", 0.4956, 0.7225, 0.0094], ["Ge", 0.7298, 0.4912, 0.0038], ["Al", 0.0283, 0.4813, 0.5432], ["O", 0.0256, 0.6391, 0.5559], ["Al", 0.3119, 0.5215, 0.8898], ["O", 0.7441, 0.8205, 0.7049], ["O", 0.1387, 0.1948, 0.8809], ["O", 0.3363, 0.1708, 0.7983], ["O", 0.9949, 0.3096, 0.5363], ["O", 0.5604, 0.0605, 0.8686], ["Al", 0.6149, 0.1716, 0.537], ["Al", 0.6582, 0.2818, 0.6229], ["Al", 0.0452, 0.9344, 0.5404], ["Al", 0.3956, 0.1782, 0.6525], ["Al", 0.6417, 0.3797, 0.7865], ["Al", 0.2884, 0.5094, 0.7874], ["Al", 0.2377, 0.0623, 0.5919], ["O", 0.7579, 0.2537, 0.6675], ["O", 0.1647, 0.4768, 0.7523], ["Al", 0.1059, 0.7162, 0.6845], ["Al", 0.871, 0.651, 0.5504], ["Al", 0.3719, 0.5488, 0.5537], ["O", 0.0809, 0.5602, 0.6828], ["O", 0.5806, 0.0738, 0.4962], ["Al", 0.3172, 0.9823, 0.8007], ["O", 0.0094, 0.7635, 0.9409], ["O", 0.6308, 0.9466, 0.6589], ["O", 0.9958, 0.1905, 0.6406], ["O", 0.341, 0.4347, 0.8382], ["O", 0.2285, 0.2788, 0.5467], ["Al", 0.5976, 0.5778, 0.9375], ["O", 0.4984, 0.8598, 0.8868], ["O", 0.0214, 0.0025, 0.8913], ["O", 0.525, 0.7341, 0.729], ["Al", 0.646, 0.1846, 0.8556], ["Al", 0.5527, 0.0009, 0.6153], ["O", 0.2108, 0.9788, 0.8409], ["Al", 0.1001, 0.0772, 0.8458], ["O", 0.2141, 0.8337, 0.6885], ["O", 0.4659, 0.9414, 0.7931], ["O", 0.9707, 0.3653, 0.6945], ["O", 0.0122, 0.8499, 0.5864], ["O", 0.3504, 0.0741, 0.5499], ["Al", 0.8661, 0.4784, 0.839], ["O", 0.8841, 0.2162, 0.7511], ["Al", 0.9201, 0.5123, 0.6887], ["O", 0.8681, 0.9049, 0.9836], ["Al", 0.4356, 0.7275, 0.9056], ["Al", 0.0829, 0.1171, 0.9257], ["Al", 0.7521, 0.2175, 0.7209], ["Al", 0.7411, 0.573, 0.6347], ["Al", 0.3902, 0.9217, 0.5473], ["O", 0.4711, 0.6147, 0.5897], ["O", 0.8584, 0.7966, 0.8675], ["O", 0.9774, 0.5583, 0.8139], ["Al", 0.3718, 0.2276, 0.5312], ["Al", 0.6601, 0.6429, 0.8032], ["Al", 0.0644, 0.604, 0.7698], ["O", 0.083, 0.7545, 0.8605], ["O", 0.8739, 0.3835, 0.4647], ["Al", 0.5207, 0.9866, 0.9197], ["O", 0.6535, 0.9776, 0.9476], ["Al", 0.5922, 0.7994, 0.6836], ["Al", 0.9954, 0.843, 0.8935], ["Al", 0.5594, 0.9071, 0.837], ["O", 0.6377, 0.4514, 0.6209], ["O", 0.7425, 0.0611, 0.728], ["O", 0.2945, 0.82, 0.7938], ["O", 0.7624, 0.1503, 0.8175], ["O", 0.1132, 0.0709, 0.5567], ["O", 0.7226, 0.2494, 0.8959], ["O", 0.7383, 0.2489, 0.5096], ["Al", 0.83, 0.8305, 0.8134], ["Al", 0.0244, 0.1492, 0.747], ["Al", 0.1458, 0.74, 0.5744], ["O", 0.1473, 0.2409, 0.7326], ["Al", 0.9084, 0.8124, 0.6262], ["O", 0.4073, 0.3839, 0.7624], ["Al", 0.7682, 0.9618, 0.685], ["O", 0.3081, 0.6847, 0.8767], ["Al", 0.7088, 0.295, 0.9465], ["Al", 0.8958, 0.308, 0.6422], ["Al", 0.0247, 0.0502, 0.6556], ["O", 0.4767, 0.4841, 0.6879], ["O", 0.8826, 0.963, 0.6472], ["O", 0.3555, 0.2668, 0.4777], ["O", 0.1678, 0.0059, 0.6388], ["O", 0.2818, 0.8791, 0.588], ["O", 0.2131, 0.3966, 0.6579], ["O", 0.4278, 0.5079, 0.5047], ["O", 0.013, 0.2588, 0.94], ["O", 0.7348, 0.5757, 0.8466], ["O", 0.2783, 0.2007, 0.6184], ["O", 0.1582, 0.0818, 0.9703], ["Al", 0.8859, 0.2484, 0.8104], ["O", 0.4095, 0.0295, 0.6391], ["Al", 0.4965, 0.578, 0.7333], ["O", 0.2547, 0.6473, 0.5443], ["O", 0.6067, 0.5267, 0.7705], ["O", 0.8651, 0.4935, 0.5431], ["O", 0.6762, 0.4484, 0.9504], ["O", 0.5985, 0.2129, 0.9711], ["O", 0.3814, 0.2051, 0.7076], ["O", 0.3869, 0.0107, 0.9481], ["Al", 0.2779, 0.1692, 0.7467], ["O", 0.096, 0.7515, 0.7453], ["O", 0.2408, 0.0161, 0.7513], ["O", 0.825, 0.3364, 0.9845], ["O", 0.4372, 0.8082, 0.6547], ["O", 0.9233, 0.5594, 0.8897], ["Al", 0.4821, 0.3312, 0.7113], ["O", 0.9388, 0.5916, 0.7372], ["O", 0.1703, 0.6795, 0.6272], ["O", 0.1424, 0.8245, 0.5228], ["O", 0.9559, 0.7549, 0.6753], ["O", 0.1831, 0.6118, 0.8138], ["O", 0.7018, 0.9211, 0.8146], ["O", 0.5217, 0.8833, 0.5784], ["O", 0.4771, 0.5723, 0.9042], ["O", 0.6236, 0.6191, 0.4721], ["O", 0.395, 0.3544, 0.9857], ["Al", 0.4384, 0.7727, 0.7772], ["O", 0.9098, 0.938, 0.786], ["Al", 0.3033, 0.8937, 0.6466], ["O", 0.6219, 0.1258, 0.5932], ["O", 0.9471, 0.339, 0.8523], ["O", 0.3806, 0.6187, 0.7664], ["Al", 0.2315, 0.3402, 0.6015], ["Al", 0.1226, 0.3884, 0.7067], ["Al", 0.489, 0.4849, 0.6282], ["O", 0.1266, 0.1492, 0.4734], ["O", 0.0375, 0.0184, 0.7141], ["O", 0.6245, 0.6933, 0.6419], ["O", 0.6955, 0.6846, 0.9244], ["O", 0.549, 0.7418, 0.8171], ["O", 0.4382, 0.7625, 0.9598], ["Al", 0.8416, 0.3365, 0.5425], ["Al", 0.5102, 0.7499, 0.6101], ["O", 0.0815, 0.504, 0.491], ["O", 0.4136, 0.8877, 0.4944], ["O", 0.7947, 0.2882, 0.5918], ["O", 0.7734, 0.5872, 0.6896], ["O", 0.5088, 0.2748, 0.547], ["Al", 0.0643, 0.3343, 0.8889], ["O", 0.1155, 0.4467, 0.589], ["O", 0.3579, 0.4381, 0.5956], ["Al", 0.7811, 0.0268, 0.7837], ["O", 0.7799, 0.7164, 0.7788], ["Al", 0.8344, 0.7011, 0.7219], ["O", 0.808, 0.7298, 0.509], ["Al", 0.222, 0.7512, 0.8355], ["Al", 0.1405, 0.9012, 0.7333], ["Al", 0.8033, 0.6601, 0.8893], ["O", 0.5604, 0.2939, 0.826], ["Al", 0.1495, 0.5283, 0.6341], ["O", 0.7867, 0.3791, 0.8032], ["Al", 0.4087, 0.3069, 0.8127], ["O", 0.8748, 0.4707, 0.6343], ["O", 0.1442, 0.4683, 0.8837], ["Al", 0.0598, 0.5878, 0.8609], ["O", 0.9602, 0.9889, 0.4983], ["O", 0.5945, 0.6024, 0.9948], ["Al", 0.1019, 0.2048, 0.5273], ["O", 0.82, 0.6959, 0.6015], ["O", 0.0215, 0.1489, 0.8049], ["O", 0.6239, 0.2955, 0.7387], ["O", 0.2754, 0.5246, 0.9455], ["O", 0.5188, 0.279, 0.6527]]}, "structure_after_r2scan": {"lattice_angstrom": [[11.361, 0.0, 0.0], [0.0, 11.361, 0.0], [0.0, 0.0, 31.322]], "sites_fractional": [["Ge", 0.0281, 0.0183, 0.4521], ["Ge", 0.2405, 0.2264, 0.441], ["Ge", 0.9951, 0.4699, 0.4459], ["Ge", 0.1527, 0.6967, 0.4991], ["Ge", 0.5022, 0.9895, 0.4629], ["Ge", 0.7618, 0.2785, 0.454], ["Ge", 0.492, 0.5483, 0.4584], ["Ge", 0.7405, 0.7191, 0.4591], ["Ge", 0.1304, 0.37, 0.4001], ["Ge", 0.3802, 0.0995, 0.4068], ["Ge", 0.1544, 0.8537, 0.411], ["Ge", 0.3487, 0.6607, 0.4099], ["Ge", 0.6046, 0.3864, 0.412], ["Ge", 0.8743, 0.1257, 0.409], ["Ge", 0.6311, 0.8705, 0.4155], ["Ge", 0.8784, 0.6226, 0.4094], ["Ge", 0.9968, 0.2461, 0.3607], ["Ge", 0.2468, 0.9911, 0.3611], ["Ge", 0.0032, 0.7529, 0.3649], ["Ge", 0.2574, 0.5091, 0.3626], ["Ge", 0.4961, 0.2469, 0.365], ["Ge", 0.7476, 0.9962, 0.3654], ["Ge", 0.5014, 0.7528, 0.3651], ["Ge", 0.7464, 0.4983, 0.3648], ["Ge", 0.125, 0.125, 0.3174], ["Ge", 0.375, 0.375, 0.3174], ["Ge", 0.125, 0.625, 0.3174], ["Ge", 0.375, 0.875, 0.3174], ["Ge", 0.625, 0.125, 0.3174], ["Ge", 0.875, 0.375, 0.3174], ["Ge", 0.625, 0.625, 0.3174], ["Ge", 0.875, 0.875, 0.3174], ["Ge", 0.0, 0.0, 0.272], ["Ge", 0.25, 0.25, 0.272], ["Ge", 0.0, 0.5, 0.272], ["Ge", 0.25, 0.75, 0.272], ["Ge", 0.5, 0.0, 0.272], ["Ge", 0.75, 0.25, 0.272], ["Ge", 0.5, 0.5, 0.272], ["Ge", 0.75, 0.75, 0.272], ["Ge", 0.125, 0.375, 0.2267], ["Ge", 0.375, 0.125, 0.2267], ["Ge", 0.125, 0.875, 0.2267], ["Ge", 0.375, 0.625, 0.2267], ["Ge", 0.625, 0.375, 0.2267], ["Ge", 0.875, 0.125, 0.2267], ["Ge", 0.625, 0.875, 0.2267], ["Ge", 0.875, 0.625, 0.2267], ["Ge", 0.0, 0.25, 0.1814], ["Ge", 0.25, 0.0, 0.1814], ["Ge", 0.0, 0.75, 0.1814], ["Ge", 0.25, 0.5, 0.1814], ["Ge", 0.5, 0.25, 0.1814], ["Ge", 0.75, 0.0, 0.1814], ["Ge", 0.5, 0.75, 0.1814], ["Ge", 0.75, 0.5, 0.1814], ["Ge", 0.125, 0.125, 0.136], ["Ge", 0.375, 0.375, 0.136], ["Ge", 0.125, 0.625, 0.136], ["Ge", 0.375, 0.875, 0.136], ["Ge", 0.625, 0.125, 0.136], ["Ge", 0.875, 0.375, 0.136], ["Ge", 0.625, 0.625, 0.136], ["Ge", 0.875, 0.875, 0.136], ["Ge", 0.005, 0.0005, 0.0864], ["Ge", 0.2446, 0.2528, 0.0885], ["Ge", 0.0006, 0.5051, 0.0868], ["Ge", 0.2417, 0.753, 0.0899], ["Ge", 0.5001, 0.0, 0.0921], ["Ge", 0.756, 0.2452, 0.0911], ["Ge", 0.4951, 0.5048, 0.0947], ["Ge", 0.7535, 0.7466, 0.09], ["Ge", 0.1255, 0.3826, 0.0385], ["Ge", 0.3836, 0.1301, 0.0475], ["Ge", 0.143, 0.8854, 0.0377], ["Ge", 0.3639, 0.6178, 0.0497], ["Ge", 0.6247, 0.3799, 0.0554], ["Ge", 0.8685, 0.1196, 0.0398], ["Ge", 0.6219, 0.8718, 0.0486], ["Ge", 0.8796, 0.6353, 0.0379], ["Ge", 0.9673, 0.2783, 0.9974], ["Ge", 0.2918, 0.0208, 0.9899], ["Ge", 0.9797, 0.7991, 0.9946], ["Ge", 0.2918, 0.4764, 0.9957], ["Ge", 0.5011, 0.2711, 0.0081], ["Ge", 0.7395, 0.9797, 0.9974], ["Ge", 0.4996, 0.7333, 0.0098], ["Ge", 0.7271, 0.5035, 0.0058], ["Al", 0.0324, 0.4858, 0.5432], ["O", 0.035, 0.6563, 0.5449], ["Al", 0.32, 0.5401, 0.8905], ["O", 0.7521, 0.8384, 0.7072], ["O", 0.1497, 0.2138, 0.882], ["O", 0.3478, 0.1897, 0.8008], ["O", 0.9916, 0.321, 0.5387], ["O", 0.5712, 0.076, 0.8704], ["Al", 0.6134, 0.1864, 0.5375], ["Al", 0.6712, 0.3006, 0.6247], ["Al", 0.0486, 0.9461, 0.5432], ["Al", 0.4105, 0.1933, 0.6556], ["Al", 0.6532, 0.3968, 0.7882], ["Al", 0.2992, 0.5252, 0.7887], ["Al", 0.225, 0.1153, 0.5925], ["O", 0.7713, 0.2699, 0.6691], ["O", 0.1746, 0.4917, 0.7544], ["Al", 0.1121, 0.7347, 0.6859], ["Al", 0.8763, 0.6641, 0.5487], ["Al", 0.3771, 0.5642, 0.5551], ["O", 0.084, 0.5774, 0.6857], ["O", 0.5797, 0.0834, 0.4979], ["Al", 0.3314, 0.9998, 0.8015], ["O", 0.0273, 0.7831, 0.942], ["O", 0.644, 0.9631, 0.6582], ["O", 0.0075, 0.2066, 0.64], ["O", 0.3507, 0.4515, 0.8394], ["O", 0.2231, 0.273, 0.5549], ["Al", 0.6086, 0.5923, 0.9366], ["O", 0.5053, 0.877, 0.8877], ["O", 0.0346, 0.0195, 0.8927], ["O", 0.5407, 0.7501, 0.7309], ["Al", 0.6578, 0.1994, 0.8564], ["Al", 0.5642, 0.0191, 0.6157], ["O", 0.2239, 0.9952, 0.8408], ["Al", 0.1124, 0.0943, 0.847], ["O", 0.2188, 0.8563, 0.687], ["O", 0.4797, 0.958, 0.7938], ["O", 0.9814, 0.3814, 0.6964], ["O", 0.0273, 0.8612, 0.5898], ["O", 0.3436, 0.0829, 0.5543], ["Al", 0.8748, 0.494, 0.8419], ["O", 0.8952, 0.2361, 0.7527], ["Al", 0.9268, 0.5283, 0.6919], ["O", 0.8681, 0.9027, 0.9813], ["Al", 0.4416, 0.7463, 0.9068], ["Al", 0.0926, 0.1347, 0.9271], ["Al", 0.7628, 0.2348, 0.7223], ["Al", 0.7529, 0.5918, 0.6355], ["Al", 0.3889, 0.933, 0.5499], ["O", 0.4715, 0.6333, 0.5925], ["O", 0.8721, 0.8155, 0.869], ["O", 0.9886, 0.5726, 0.8162], ["Al", 0.3661, 0.2328, 0.5319], ["Al", 0.6733, 0.6602, 0.8055], ["Al", 0.0745, 0.6176, 0.7711], ["O", 0.0943, 0.7708, 0.862], ["O", 0.8744, 0.3821, 0.4664], ["Al", 0.5291, 0.0059, 0.9213], ["O", 0.6581, 0.9954, 0.9512], ["Al", 0.602, 0.8162, 0.6842], ["Al", 0.0074, 0.862, 0.8951], ["Al", 0.571, 0.9257, 0.8384], ["O", 0.6473, 0.4701, 0.6212], ["O", 0.7509, 0.0776, 0.7292], ["O", 0.3076, 0.8365, 0.7946], ["O", 0.7721, 0.1672, 0.8178], ["O", 0.0976, 0.0867, 0.5592], ["O", 0.7371, 0.2673, 0.8954], ["O", 0.7375, 0.2629, 0.5124], ["Al", 0.8411, 0.8496, 0.8149], ["Al", 0.0347, 0.1662, 0.7485], ["Al", 0.174, 0.7699, 0.579], ["O", 0.1579, 0.2565, 0.7339], ["Al", 0.9198, 0.8255, 0.628], ["O", 0.4167, 0.4006, 0.7627], ["Al", 0.7773, 0.9779, 0.686], ["O", 0.3147, 0.7033, 0.8783], ["Al", 0.7141, 0.3096, 0.9461], ["Al", 0.9071, 0.3253, 0.6435], ["Al", 0.0363, 0.0648, 0.6562], ["O", 0.4871, 0.5024, 0.6889], ["O", 0.8967, 0.9775, 0.6488], ["O", 0.3352, 0.2746, 0.4804], ["O", 0.1817, 0.0255, 0.6364], ["O", 0.3017, 0.8651, 0.5916], ["O", 0.2146, 0.4208, 0.6598], ["O", 0.4304, 0.5151, 0.5072], ["O", 0.0208, 0.2709, 0.9412], ["O", 0.7473, 0.5938, 0.8485], ["O", 0.2895, 0.2267, 0.6255], ["O", 0.1629, 0.0912, 0.9718], ["Al", 0.8953, 0.2675, 0.8113], ["O", 0.4246, 0.0466, 0.6411], ["Al", 0.5086, 0.5949, 0.7347], ["O", 0.2567, 0.6578, 0.5461], ["O", 0.6176, 0.5436, 0.773], ["O", 0.8703, 0.5076, 0.5438], ["O", 0.6836, 0.4627, 0.95], ["O", 0.5947, 0.2295, 0.9666], ["O", 0.3957, 0.2219, 0.7103], ["O", 0.3932, 0.0296, 0.9476], ["Al", 0.29, 0.186, 0.7484], ["O", 0.1057, 0.7694, 0.7457], ["O", 0.2545, 0.032, 0.7521], ["O", 0.8288, 0.3447, 0.9853], ["O", 0.4493, 0.8277, 0.6577], ["O", 0.9331, 0.5764, 0.8918], ["Al", 0.4942, 0.3499, 0.7128], ["O", 0.9423, 0.6059, 0.7409], ["O", 0.1658, 0.6949, 0.6288], ["O", 0.1606, 0.8497, 0.5265], ["O", 0.9608, 0.77, 0.6778], ["O", 0.1945, 0.6294, 0.8141], ["O", 0.7132, 0.9409, 0.8169], ["O", 0.5271, 0.9025, 0.5791], ["O", 0.4848, 0.5925, 0.9044], ["O", 0.6218, 0.6246, 0.4735], ["O", 0.3904, 0.3593, 0.9841], ["Al", 0.4518, 0.788, 0.7791], ["O", 0.918, 0.9571, 0.7872], ["Al", 0.3159, 0.9174, 0.647], ["O", 0.6315, 0.1456, 0.5936], ["O", 0.9568, 0.3548, 0.8541], ["O", 0.3933, 0.6348, 0.7685], ["Al", 0.2421, 0.3631, 0.6058], ["Al", 0.1332, 0.4034, 0.7092], ["Al", 0.4963, 0.5028, 0.629], ["O", 0.1165, 0.156, 0.4742], ["O", 0.0503, 0.0391, 0.7144], ["O", 0.6349, 0.7131, 0.6414], ["O", 0.7085, 0.7011, 0.9267], ["O", 0.5612, 0.7591, 0.8193], ["O", 0.4422, 0.7798, 0.9613], ["Al", 0.8402, 0.3532, 0.5427], ["Al", 0.5144, 0.7691, 0.6111], ["O", 0.0878, 0.488, 0.4906], ["O", 0.4137, 0.9011, 0.4963], ["O", 0.8044, 0.3079, 0.5938], ["O", 0.7811, 0.6022, 0.6915], ["O", 0.5006, 0.2829, 0.5464], ["Al", 0.0746, 0.3518, 0.8902], ["O", 0.1252, 0.4645, 0.5884], ["O", 0.3703, 0.4511, 0.5966], ["Al", 0.7896, 0.0432, 0.7843], ["O", 0.7921, 0.7357, 0.7812], ["Al", 0.8418, 0.7184, 0.7246], ["O", 0.8081, 0.7437, 0.5086], ["Al", 0.2324, 0.7694, 0.8365], ["Al", 0.154, 0.9199, 0.7334], ["Al", 0.8165, 0.679, 0.8908], ["O", 0.57, 0.3104, 0.8264], ["Al", 0.1399, 0.5448, 0.6358], ["O", 0.7994, 0.3981, 0.8042], ["Al", 0.4177, 0.3256, 0.8136], ["O", 0.8904, 0.4896, 0.6367], ["O", 0.1539, 0.4856, 0.8838], ["Al", 0.0705, 0.6079, 0.8624], ["O", 0.9592, 0.9794, 0.4999], ["O", 0.5944, 0.6116, 0.9941], ["Al", 0.095, 0.2157, 0.528], ["O", 0.8376, 0.7082, 0.6018], ["O", 0.0341, 0.1657, 0.8061], ["O", 0.6363, 0.3162, 0.7394], ["O", 0.2846, 0.5382, 0.9459], ["O", 0.5294, 0.295, 0.6546]]}, "definitions": "The barrier for holes is the channel's valence edge less the insulator's, and that for electrons is the insulator's conduction edge less the channel's. By our own rule, the glass's valence edge passes over one filled level for every 20 anions, which in oxides usually puts it 0.2 to 0.7 eV under the highest, and with nitrogen can put it further. Its conduction edge passes over up to as many empty levels that are spread over fewer than ten atoms.", "run_times": ["r²SCAN and HSE06 on the channel's crystal in our DFT code (8 atoms): 44 s on 16 vCPUs (Intel Xeon).", "melt, quench and vibrations of the glass with PET-MAD, 6 runs (125 atoms): 1,840 to 2,189 s each on 4 vCPUs (Intel Xeon).", "r²SCAN relaxation of the glass in our DFT code, 6 runs (125 atoms): 111 to 282 s each on 16 vCPUs (AMD EPYC, Intel Xeon).", "levels of the glass in our DFT code, once with HSE06 and twice with dielectric-dependent PBE0, 6 runs (125 atoms): 141 to 354 s each on 16 vCPUs (AMD EPYC, Intel Xeon).", "melt and quench of the insulator on the channel with PET-MAD, 10 runs (254 atoms): 666 to 2,299 s each on 16 vCPUs (AMD EPYC, Intel Xeon).", "r²SCAN dynamics of the stack in our DFT code, 390 runs (254 atoms): 578 to 5,169 s each on 16 vCPUs (AMD EPYC, Intel Xeon).", "r²SCAN relaxation of the stack in our DFT code, 20 runs (254 atoms): 151 to 1,017 s each on 16 vCPUs (AMD EPYC, Intel Xeon)."]}